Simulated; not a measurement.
{"series": "Interstitials at the 30° Shockley partial (Al core) in AlP", "what_changes": "the defect", "about": "These values are gathered from the members' own records, and the series may have further members that aren't given here. A pair of members is compared in the methods that have both. The methods disagree on it if two put it in opposite orders, each by more than any stated margin, and it's otherwise too close to tell if one is within that margin. Signs are counted likewise. A percentage is null where the mean size is within the margin. Agreement between methods doesn't show that they're right.", "quantities": [{"quantity": "the binding energy at the best place found, with the Fermi level at mid-gap unless a note says otherwise, in eV (positive for attraction)", "methods_and_checks": ["Plane-wave PAW DFT, on periodic arrays of dislocations 1 to 4 nm apart. r²SCAN relaxed the structures, and the other methods are single points. This kind of calculation missed its small check against measurements. In Si, r²SCAN binds neutral O 44% and neutral B 90% more strongly than measured, and neutral Au 53% more weakly, though measurements average over sites. A weaker check of sites, mostly against images of nitride alloys, passed with 9 of 10: in eight cases in GaN, AlN and diamond (four from one experiment) r²SCAN puts the solute on the observed side of the core, as its size alone would, and in GaN it picks the dislocation that gathers more Al, but not the one that gathers more Mg. Binding energies in other hosts, and the charge levels, are unchecked."], "members": [{"member": "H", "note": "Its charge is +1 at the core and +1 in the perfect crystal. Its Fermi level is 55% of the way up the gap. In HSE06 the clean cell would itself take up charge at that Fermi level, so the neutral line isn't the true reference there. Its record lists other doubts.", "r²SCAN": 2.34, "HSE06": 2.24, "dielectric-dependent r²SCAN hybrid": 2.39}, {"member": "Li", "note": "Its charge is +1 at the core and +1 in the perfect crystal. Its Fermi level is 55% of the way up the gap. In HSE06 the clean cell would itself take up charge at that Fermi level, so the neutral line isn't the true reference there. Its record lists other doubts.", "r²SCAN": 0.66, "HSE06": 0.66, "dielectric-dependent r²SCAN hybrid": 0.67}, {"member": "Be", "note": "Its charge is +2 at the core and +2 in the perfect crystal. Its Fermi level is 55% of the way up the gap. In HSE06 the clean cell would itself take up charge at that Fermi level, so the neutral line isn't the true reference there. Its record lists other doubts."}, {"member": "O", "note": "Its Fermi level is 55% of the way up the gap. In HSE06 the clean cell would itself take up charge at that Fermi level, so the neutral line isn't the true reference there.", "r²SCAN": 2.66, "HSE06": 2.48, "dielectric-dependent r²SCAN hybrid": 2.68}, {"member": "F", "note": "Its charge is +1 at the core and −1 in the perfect crystal. Its Fermi level is 55% of the way up the gap. In HSE06 the clean cell would itself take up charge at that Fermi level, so the neutral line isn't the true reference there. Its record lists other doubts.", "r²SCAN": 2.64, "HSE06": 2.75, "dielectric-dependent r²SCAN hybrid": 2.79}, {"member": "Ni", "note": "Its charge is +1 at the core and 0 in the perfect crystal. Its Fermi level is 55% of the way up the gap. In HSE06 the clean cell would itself take up charge at that Fermi level, so the neutral line isn't the true reference there. Its record lists other doubts.", "r²SCAN": 0.49, "HSE06": 0.52, "dielectric-dependent r²SCAN hybrid": 0.57}, {"member": "Cu", "note": "Its charge is +1 at the core and +1 in the perfect crystal. Its Fermi level is 55% of the way up the gap. In HSE06 the clean cell would itself take up charge at that Fermi level, so the neutral line isn't the true reference there. Its record lists other doubts."}, {"member": "Zn", "note": "Its charge is +2 at the core and +2 in the perfect crystal. Its Fermi level is 55% of the way up the gap. In HSE06 the clean cell would itself take up charge at that Fermi level, so the neutral line isn't the true reference there. Its record lists other doubts.", "r²SCAN": 1.16, "HSE06": 1.22, "dielectric-dependent r²SCAN hybrid": 1.15}]}]}